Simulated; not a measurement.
{"material": "amorphous SiO₂/largely crystalline HfO₂ with an oxide layer of 50% Ba and 50% Nb", "family": "dipole layers between amorphous silica and largely crystalline hafnia", "design": {"dopant": "Ba", "codopant": "Nb", "share": 50}, "added_cations_1e14_per_cm2": {"Ba": 3.63, "Nb": 3.63}, "method": "Learned potentials made this structure. NEP89 quenched the two films, and PET-MAD relaxed them, and then, with every mass set to 25 u, melted the middle of the stack at 5000 K, held it at 3200 K for 4.5 ps, cooled it to 1400 K in 9 ps and then to 100 K, and relaxed it. r²SCAN at 500 eV (PAW, Γ point, dipole correction) then relaxed it for up to 12 steps, towards 0.12 eV/Å. Atoms tagged 0 stayed where the potentials put them, and those tagged 2 moved as one body. The undoped stacks' and crystalline oxides' values were calculated beforehand in the DFT code, with the same PAW files. A threshold shift is the vacuum step of a blank, which is the same stack with a layer of HfO₂, less this stack's.", "check_against_measurements": "This method missed its check: for six elements, differences between mean shifts were 0.32 V off, where 0.25 was allowed and predicting no change gives 0.44. That supports a large change's direction, and not its size. The other quantities are unchecked. No measured shift was compared for Ba. No measured shift was compared for Nb.", "limits": "There is no silicon channel, gate metal or fixed charge, and the layer was put at the interface by hand. The potentials have no explicit long-range electrostatics. PET-MAD's energies favour large dipoles more than r²SCAN's do, so it probably exaggerates differences between layers. The slab's free faces can set its gap. The melt's height is fixed by an assumed volume for each oxide, which the added thickness mostly repeats.", "note": "This is one small glass. Its step scatters from glass to glass by 0.6 to 1.2 V, depending on the layer, so only the mean of many is a prediction. A state's shares are as the DFT code divides it among the atoms, and another division would give other shares.", "zero_of_the_shifts": "The blank only adds HfO₂ to HfO₂, which should shift nothing, yet its vacuum step lies 0.26 ± 0.05 V from that of the stack with no layer, for an unknown cause. So the zero of these shifts is unsure by about that much, and those from the blank were mostly more negative than the measured ones.", "threshold_shift_of_all_cells_V": {"mean": -0.804, "standard_error": 0.074, "cells": 128, "mean_from_the_stack_with_no_layer": -0.539}, "r2SCAN": {"vacuum_step_hafnia_less_silica_eV": 0.515, "slab_gap_eV": 3.096, "highest_filled_state_shares": {"O": 0.95, "Si": 0.0, "Hf": 0.05, "Nb": 0.0, "Ba": 0.0}, "lowest_empty_state_shares": {"O": 0.35, "Si": 0.01, "Hf": 0.06, "Nb": 0.56, "Ba": 0.02}, "threshold_shift_V": -1.062, "largest_force_left_eV_per_angstrom": 0.084, "dopants": {"Ba": {"effective_coordination_number": 5.34, "oxygen_bond_angstrom": 2.699, "share_of_its_oxygens_on_Si": 0.26, "share_of_its_oxygens_on_Hf": 0.47}, "Nb": {"effective_coordination_number": 4.53, "oxygen_bond_angstrom": 1.924, "share_of_its_oxygens_on_Si": 0.15, "share_of_its_oxygens_on_Hf": 0.6}}, "Si_O_Si_bridges": 46, "oxygens_on_one_Si": 4, "O_O_bonds": 0}, "structure_from_the_learned_potentials": {"cell_angstrom": [10.5, 10.5, 30.0], "elements": "O O Si Si O O O O O Si O O O Si Si Si O O Si O Si O O Si O Si O Si O O O O O O O Si Si O Si O Si Si Si O O O Si Si O Si O O O O Si O O Si O O O O O O Si O O O O O Si O Hf O O O O Hf Hf Hf O O O O O Hf O Hf O Hf O O O O Hf Hf O O Hf O O O Hf Hf Hf O O O O Hf O O Hf O O Hf Hf O O O O O O O O Hf O Hf O O O O Hf O O O Hf Hf O Hf O O Hf O O O O Nb O O Ba O Ba O O Ba O O Nb Nb O O O Ba O Nb", "tags": "0101110001010011111010110011101101100000001000010100000110111011010100112212122211112121211122221212111212221122211211221221111211121221222112121111111111111111111111", "positions_angstrom": [[4.548, 9.423, 6.361], [9.832, 3.503, 9.429], [1.286, 8.733, 8.97], [0.572, 2.537, 9.829], [3.858, 1.521, 13.418], [3.431, 1.071, 10.773], [8.358, 1.677, 8.531], [8.595, 7.397, 7.825], [8.01, 4.345, 7.636], [4.63, 6.392, 10.349], [7.079, 8.586, 5.872], [0.157, 1.489, 11.014], [4.397, 6.359, 8.748], [4.321, 5.8, 7.252], [5.61, 8.889, 12.092], [3.316, 0.498, 12.29], [8.897, 8.694, 9.978], [7.793, 4.734, 12.156], [8.798, 5.991, 11.774], [0.946, 1.65, 8.513], [9.376, 7.335, 9.225], [2.76, 8.645, 8.283], [5.912, 1.405, 9.774], [4.112, 3.121, 13.619], [8.089, 6.135, 5.645], [7.242, 4.876, 6.292], [2.867, 7.1, 17.371], [4.388, 1.978, 9.828], [9.66, 9.862, 12.115], [6.336, 0.711, 5.389], [5.068, 7.821, 10.968], [3.208, 5.81, 10.971], [6.229, 2.314, 7.429], [6.086, 8.53, 13.581], [2.947, 3.904, 12.707], [0.662, 1.818, 6.902], [0.393, 9.435, 6.295], [3.767, 2.085, 8.363], [6.037, 2.273, 5.831], [2.039, 2.406, 6.327], [8.977, 3.139, 8.1], [6.831, 1.205, 8.429], [0.552, 10.466, 11.498], [0.237, 0.528, 5.996], [6.647, 10.227, 7.808], [4.456, 2.57, 5.69], [3.451, 2.866, 6.946], [8.426, 8.956, 11.499], [1.895, 8.942, 5.854], [2.968, 4.202, 11.105], [9.952, 2.892, 6.818], [6.951, 3.549, 5.32], [3.434, 4.455, 7.228], [9.718, 8.455, 5.702], [8.378, 7.651, 6.237], [4.24, 3.46, 10.437], [1.652, 3.592, 10.408], [3.227, 8.516, 6.709], [0.933, 7.456, 14.517], [10.011, 5.7, 12.767], [1.742, 0.175, 12.591], [3.613, 6.975, 6.381], [3.9, 3.514, 15.132], [5.793, 5.385, 10.84], [6.135, 9.835, 6.311], [8.993, 6.068, 10.166], [0.512, 7.299, 9.147], [8.675, 8.167, 14.807], [0.296, 9.447, 7.908], [5.799, 5.492, 6.685], [6.172, 4.899, 12.348], [1.239, 9.549, 10.357], [1.557, 0.165, 23.151], [5.392, 8.919, 22.672], [0.411, 4.777, 15.059], [0.188, 0.169, 24.624], [9.139, 8.749, 18.741], [9.394, 1.915, 24.251], [1.556, 7.165, 23.15], [9.394, 8.913, 24.254], [9.77, 2.125, 15.934], [9.188, 3.652, 20.772], [3.899, 8.165, 19.359], [9.251, 0.174, 20.497], [5.437, 7.168, 24.63], [5.066, 7.799, 17.554], [8.249, 0.165, 24.679], [7.882, 5.841, 17.623], [2.669, 1.915, 22.867], [5.623, 1.904, 20.371], [6.345, 3.678, 20.966], [1.324, 0.171, 21.026], [0.189, 7.168, 24.624], [8.248, 3.666, 24.678], [4.141, 8.914, 24.255], [6.805, 7.165, 23.156], [4.143, 2.496, 19.189], [0.141, 5.421, 22.666], [10.477, 8.893, 20.525], [7.917, 1.915, 22.867], [4.101, 0.387, 20.647], [8.055, 5.714, 19.534], [5.791, 5.528, 20.292], [1.556, 3.665, 23.15], [5.103, 9.103, 20.623], [8.248, 7.164, 24.68], [5.437, 0.167, 24.628], [7.918, 5.416, 22.867], [6.629, 0.099, 20.944], [9.795, 5.563, 20.642], [7.919, 8.914, 22.868], [5.437, 3.667, 24.63], [4.141, 5.415, 24.256], [6.995, 2.159, 15.524], [1.555, 3.066, 20.957], [4.142, 1.914, 24.256], [7.795, 10.232, 19.157], [6.212, 7.315, 21.029], [0.142, 8.92, 22.667], [5.391, 5.42, 22.672], [0.605, 1.874, 18.92], [0.188, 3.666, 24.622], [2.996, 3.666, 24.678], [0.686, 9.416, 16.413], [8.214, 7.476, 12.181], [10.2, 2.03, 20.672], [6.936, 1.61, 18.714], [6.806, 0.164, 23.156], [3.846, 5.493, 20.039], [5.221, 6.922, 15.712], [0.686, 5.511, 19.211], [2.997, 0.165, 24.678], [2.382, 6.654, 19.44], [0.141, 1.92, 22.665], [2.67, 8.916, 22.864], [1.282, 8.531, 18.949], [9.393, 5.415, 24.252], [6.805, 3.666, 23.156], [5.39, 1.92, 22.672], [2.463, 1.486, 19.897], [7.208, 7.762, 16.79], [2.996, 7.165, 24.677], [9.268, 8.773, 16.704], [2.669, 5.416, 22.865], [4.262, 9.728, 12.352], [6.954, 9.647, 11.491], [5.777, 6.019, 13.4], [10.048, 6.386, 14.767], [5.875, 5.979, 18.248], [8.334, 3.907, 17.423], [4.642, 1.409, 16.703], [9.305, 7.424, 21.047], [3.125, 6.145, 14.615], [7.947, 5.668, 15.003], [8.304, 0.074, 17.146], [9.383, 3.085, 13.655], [5.545, 3.486, 12.876], [1.462, 7.305, 21.096], [2.22, 9.172, 17.436], [8.187, 2.084, 16.839], [2.579, 0.387, 18.106], [4.011, 9.306, 16.599], [6.109, 9.173, 18.803], [0.902, 3.785, 17.345], [9.673, 6.685, 16.788], [6.842, 7.201, 14.771]]}, "structure_after_r2SCAN": {"cell_angstrom": [10.5, 10.5, 30.0], "elements": "O O Si Si O O O O O Si O O O Si Si Si O O Si O Si O O Si O Si O Si O O O O O O O Si Si O Si O Si Si Si O O O Si Si O Si O O O O Si O O Si O O O O O O Si O O O O O Si O Hf O O O O Hf Hf Hf O O O O O Hf O Hf O Hf O O O O Hf Hf O O Hf O O O Hf Hf Hf O O O O Hf O O Hf O O Hf Hf O O O O O O O O Hf O Hf O O O O Hf O O O Hf Hf O Hf O O Hf O O O O Nb O O Ba O Ba O O Ba O O Nb Nb O O O Ba O Nb", "tags": "0101110001010011111010110011101101100000001000010100000110111011010100112212122211112121211122221212111212221122211211221221111211121221222112121111111111111111111111", "positions_angstrom": [[4.548, 9.423, 6.361], [9.845, 3.482, 9.426], [1.286, 8.733, 8.97], [0.57, 2.506, 9.856], [3.93, 1.464, 13.348], [3.478, 0.924, 10.739], [8.358, 1.677, 8.531], [8.595, 7.397, 7.825], [8.01, 4.345, 7.636], [4.662, 6.324, 10.358], [7.079, 8.586, 5.872], [0.161, 1.428, 11.01], [4.397, 6.359, 8.748], [4.321, 5.8, 7.252], [5.664, 8.769, 12.189], [3.373, 0.396, 12.281], [8.895, 8.664, 9.993], [7.891, 4.625, 12.032], [8.884, 5.899, 11.713], [0.946, 1.65, 8.513], [9.38, 7.322, 9.224], [2.76, 8.645, 8.283], [5.92, 1.387, 9.766], [4.227, 3.045, 13.599], [8.089, 6.135, 5.645], [7.242, 4.876, 6.292], [3.351, 6.948, 17.386], [4.38, 1.915, 9.834], [9.702, 9.787, 12.134], [6.336, 0.711, 5.389], [5.123, 7.725, 11.026], [3.234, 5.746, 10.954], [6.229, 2.314, 7.429], [6.164, 8.386, 13.665], [3.052, 3.882, 12.758], [0.662, 1.818, 6.902], [0.393, 9.435, 6.295], [3.767, 2.085, 8.363], [6.037, 2.273, 5.831], [2.039, 2.406, 6.327], [8.977, 3.139, 8.1], [6.831, 1.205, 8.429], [0.578, 10.421, 11.521], [0.237, 0.528, 5.996], [6.647, 10.227, 7.808], [4.456, 2.57, 5.69], [3.451, 2.866, 6.946], [8.462, 8.88, 11.535], [1.895, 8.942, 5.854], [2.981, 4.152, 11.158], [9.952, 2.892, 6.818], [6.951, 3.549, 5.32], [3.434, 4.455, 7.228], [9.718, 8.455, 5.702], [8.378, 7.651, 6.237], [4.22, 3.373, 10.473], [1.648, 3.532, 10.487], [3.227, 8.516, 6.709], [1.27, 7.314, 14.339], [10.156, 5.627, 12.622], [1.79, 0.113, 12.587], [3.613, 6.975, 6.381], [4.119, 3.396, 15.132], [5.82, 5.283, 10.788], [6.135, 9.835, 6.311], [9.0, 6.023, 10.1], [0.512, 7.299, 9.147], [9.005, 8.032, 14.732], [0.296, 9.447, 7.908], [5.799, 5.492, 6.685], [6.279, 4.799, 12.286], [1.255, 9.53, 10.354], [2.172, 0.029, 23.154], [6.007, 8.783, 22.675], [0.672, 4.639, 14.903], [0.804, 0.033, 24.627], [9.649, 8.568, 18.666], [10.009, 1.779, 24.254], [2.172, 7.029, 23.153], [10.009, 8.777, 24.257], [10.171, 1.988, 15.933], [9.788, 3.517, 20.809], [4.449, 8.009, 19.376], [9.849, 0.036, 20.433], [6.052, 7.032, 24.633], [5.594, 7.652, 17.599], [8.864, 0.029, 24.682], [8.371, 5.726, 17.682], [3.284, 1.779, 22.87], [6.206, 1.754, 20.387], [6.916, 3.531, 20.962], [1.91, 0.05, 21.011], [0.805, 7.032, 24.627], [8.864, 3.53, 24.681], [4.756, 8.778, 24.258], [7.421, 7.029, 23.159], [4.744, 2.334, 19.168], [0.757, 5.285, 22.67], [11.051, 8.766, 20.544], [8.532, 1.779, 22.871], [4.684, 0.25, 20.648], [8.65, 5.567, 19.55], [6.315, 5.38, 20.357], [2.172, 3.529, 23.153], [5.672, 8.959, 20.636], [8.863, 7.028, 24.684], [6.052, 0.031, 24.632], [8.533, 5.28, 22.87], [7.221, -0.055, 20.937], [10.391, 5.431, 20.668], [8.535, 8.778, 22.871], [6.053, 3.531, 24.633], [4.756, 5.279, 24.259], [7.426, 2.059, 15.551], [2.164, 2.926, 20.964], [4.757, 1.778, 24.26], [8.358, 10.069, 19.138], [6.786, 7.176, 21.027], [0.758, 8.784, 22.67], [6.006, 5.284, 22.676], [1.195, 1.82, 18.901], [0.804, 3.53, 24.625], [3.612, 3.53, 24.681], [1.182, 9.199, 16.405], [8.283, 7.374, 12.17], [10.803, 1.902, 20.675], [7.524, 1.475, 18.725], [7.421, 0.028, 23.16], [4.383, 5.348, 20.08], [5.692, 6.645, 15.798], [1.226, 5.367, 19.183], [3.612, 0.029, 24.682], [2.919, 6.489, 19.446], [0.757, 1.784, 22.668], [3.285, 8.78, 22.867], [1.82, 8.386, 18.961], [10.008, 5.279, 24.255], [7.42, 3.53, 23.159], [6.006, 1.784, 22.675], [3.046, 1.365, 19.882], [7.657, 7.627, 16.753], [3.611, 7.029, 24.68], [9.735, 8.625, 16.647], [3.284, 5.28, 22.869], [4.31, 9.62, 12.419], [6.99, 9.56, 11.578], [5.968, 5.91, 13.364], [10.37, 6.266, 14.617], [6.405, 5.842, 18.309], [8.796, 3.805, 17.381], [5.073, 1.297, 16.675], [9.881, 7.3, 21.037], [3.508, 6.125, 14.719], [8.265, 5.508, 14.796], [8.788, -0.082, 17.104], [9.354, 3.044, 13.75], [5.648, 3.384, 12.812], [2.033, 7.146, 21.097], [2.728, 9.011, 17.437], [8.62, 1.942, 16.883], [3.1, 0.228, 18.094], [4.519, 9.12, 16.59], [6.656, 9.028, 18.807], [1.286, 3.69, 17.224], [10.088, 6.53, 16.656], [7.189, 7.057, 14.746]]}, "run_times": ["melt and quench of 2 cells with the learned potential PET-MAD, 64 runs (166 atoms): 2,887 to 5,037 s each on 4 vCPUs (AMD EPYC, Intel Xeon).", "r²SCAN relaxation, 128 runs (166 atoms): 111 to 1,310 s each on 16 vCPUs (AMD EPYC, Intel Xeon).", "HSE06 single point, 4 runs (166 atoms): 377 to 458 s each on 16 vCPUs (AMD EPYC)."]}